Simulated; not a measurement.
{"formula": "Sc4GeSe3", "space_group": "I4/mmm", "property": "optical response and colour of a metal", "method": {"name": "r²SCAN", "program": "dft", "known_error": "In our tests on 21 metals, its reflectance near 633 nm missed the measured one by 4 percentage points in the median, but by 19 to 28 in copper, TiN and AuAl₂, and in an earlier test by 38 in VN."}, "notes": ["The spectrum is that of independent particles, without local fields or spin–orbit coupling. The free electrons' damping isn't calculated, but taken as 0.1 eV. The transitions between bands are smeared by 0.1 eV, and their lifetimes, which would smooth peaks and dips, are left out.", "A reflectance is a flat surface's at normal incidence, and the colour is that of its mirror reflection in daylight. They and ε are means over polarisations. The film is free-standing and has that mean ε, and the sunlight is AM1.5G. The sphere is far smaller than the wavelength, and a value for a range is a mean over photon energy.", "The lowest plasmon is taken as the first energy at which ε₁ rises through zero with an ε₂ under 2, or under 5 if that zero is sharp. The strongest peak of energy loss can lie far higher. Over 8 eV ε₁ often grazes zero, so the plasmon can be many eV wide, and another zero could have counted. Its energy hasn't been tested against measurement."], "structure": {"cell": {"a": 5.463, "c": 11.009}, "sites": [["Sc", "4c", 0, 0.5, 0], ["Sc", "4e", 0, 0, 0.2401], ["Ge", "2a", 0, 0, 0], ["Se", "2b", 0, 0, 0.5], ["Se", "4d", 0, 0.5, 0.25]], "relaxed_in": "r²SCAN", "starting_structure": "a calculated one from the Alexandria database"}, "values": {"unscreened_plasma_energy_of_free_electrons_eV": 4.2, "least_unscreened_plasma_energy_over_polarisations_eV": 3.5, "polarisation_of_plasmon_and_onset": "across c", "lowest_plasmon_eV": 18.26, "interband_onset_eV": null, "reflectance_percent": {"450 nm": 34, "550 nm": 35, "633 nm": 33, "650 nm": 33}, "permittivity_at_633_nm": {"ε1": 5.0, "ε2": 8.4}, "interband_ε2": {"0.5 eV": 20, "0.75 eV": 6.4, "1 eV": 3.9, "1.25 eV": 4.9, "1.5 eV": 6.2, "2 eV": 8.3, "3 eV": 8.7, "5 eV": 7.2}, "colour_CIELAB": {"L*": 65, "a*": -1, "b*": 0, "C*": 1}, "sunlight_absorbed_by_an_opaque_piece_percent": 57, "daylight_through_a_10_nm_film_percent": 44, "width_of_hyperbolic_range_eV": 0.0, "absorption_of_a_small_sphere_in_water_um2_per_um3": {"400 to 700 nm": 17, "700 to 1350 nm": 14}, "mean_interband_ε2_from_800_to_2500_nm": 6.7}, "ground_state": {"method": "r²SCAN", "program": "dft", "energy_above_hull_meV_per_atom": 0, "magnetic_order": "none"}, "notes_on_the_results": {"notes": ["The free electrons' plasma energy is 4.20 eV (4.5 across c and 3.5 along c). The plasmon is given for light polarised across c, where the crystal conducts best. That polarisation's ε₁ first rises through zero at 1.33 eV, but with an ε₂ of 5.7 that is too damped to count as a plasmon. The lowest zero that is sharp, or has little loss, is the plasmon at 18.26 eV.", "Up to 8 eV, the mean ε₂ of the transitions between bands has local peaks of 9.0 at 2.3 eV and 7.7 at 4.5 eV. For light polarised across c, the ε₂ of the transitions between bands is already over 1 at 0.3 eV, the lowest energy that is looked at, so no onset is given. A clear window, in which it stays under 1 just above the plasmon, is looked for only where the plasmon lies under 5 eV.", "Between 0.5 and 5 eV, a small sphere of it in water absorbs with its most prominent peak at 1.22 eV, where its cross-section for each volume is 21 μm² per μm³ and ε is −2.0 + 5.5i for the polarisation that absorbs most. By 5 eV that cross-section has risen further, to 42. The sphere's plasmon needs ε₁ near −3.5 and a small ε₂.", "From 7.58 eV to 7.73 eV, ε₁ is negative for one polarisation and positive for another, and that is the widest of several such stretches. But to count as hyperbolic it has to be larger in size than ε₂ in both, and no such range is 0.05 eV wide. Within that stretch it comes nearest at 7.63 eV, where ε is 0.27 + 6.5i across c and −0.30 + 6.8i along c."]}, "run_times": {"this_property": ["r²SCAN single point with independent-particle optics (8 atoms, 392 k-points, 68 empty bands): 13 min on 4 vCPUs (AMD EPYC)."]}}